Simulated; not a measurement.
{"material": "amorphous GeSiO₄ on Si", "family": "amorphous insulators on silicon, germanium and other cubic channels", "design": {"channel": "Si", "host": "Ge", "guest": "Si", "share": 0.5, "nitrogen": 0}, "what": "one cell of amorphous GeSiO₄", "formula": "Ge19O76Si19", "method": "Quenched from the melt with the learned potential PET-MAD, which also gave the vibrations, and relaxed with its cell in r²SCAN (our DFT code). The gap with vibrations is from one snapshot, so its difference from the gap at rest is noisy. A gap is at Γ. It passes over one filled level for every 20 anions, and up to as many empty ones that are spread over fewer than ten atoms. The optical permittivity is from r²SCAN in VASP.", "check_against_measurements": {"summary": "This method failed its check, against internal photoemission from one group on 12 channels and photoemission from seven groups on silicon. Between channels, a change in the insulator's conduction edge over the channel's valence edge was 0.68 eV off (root mean square), where 0.5 was allowed and predicting no change gives 0.70. A change of insulator was 0.69 eV off for electrons, against 0.64, and 0.87 for holes, against 0.92. Without silica, both were about twice as far off as predicting no change. Against internal photoemission, the conduction edges of insulators other than silica lay 0.5 eV too low on silicon, on average, and 0.5 eV too high on germanium. Barriers for holes were 0.7 eV too high on average, and Al₂O₃'s and HfO₂'s on silicon 0.9 to 2.3 eV too high. Nine of the alloy channels weren't compared, SiGe among them. The channel's gap, which the barrier for electrons subtracts, is unchecked, as are the density, the permittivity and the bonds.", "properties": {}}, "caveats": ["By our own rule, a cell is partly crystallised if its cations' strongest Bragg peak is over half a perfect crystal's. Glassy ones have 0.15 to 0.4 of it, and some lie between.", "The hybrid's gaps of these glasses can miss those of real films by about 2 eV either way. Silica's is 9.9 eV against a measured 8.9 (Afanas'ev and Stesmans, 2000)."], "quench_ps": 14.4, "partly_crystallised": false, "density_g_cm3": 3.265, "optical_permittivity_zz": 2.518, "gap_ev": {"r2scan": 4.463, "hse06": 5.707, "dielectric_dependent_pbe0": 8.082, "dielectric_dependent_pbe0_with_vibrations": 7.56}, "cations": {"Ge": {"anions_around": 4.053, "median_bond_angstrom": 1.742}, "Si": {"anions_around": 4.0, "median_bond_angstrom": 1.623}}, "largest_force_left_ev_angstrom": 0.029, "structure_from_learned_potential": {"lattice_angstrom": [[11.747, 0.0, 0.0], [0.0, 11.747, 0.0], [0.0, 0.0, 11.747]], "sites_fractional": [["Si", 0.7732, 0.2554, 0.3724], ["Ge", 0.4065, 0.8323, 0.0913], ["Ge", 0.2474, 0.1735, 0.9153], ["Ge", 0.0781, 0.5854, 0.3856], ["Si", 0.8241, 0.1349, 0.7424], ["O", 0.1004, 0.2034, 0.9284], ["O", 0.727, 0.1253, 0.3859], ["O", 0.4376, 0.3621, 0.0269], ["Si", 0.9146, 0.8803, 0.7313], ["O", 0.4763, 0.9533, 0.0423], ["O", 0.6961, 0.3247, 0.2793], ["O", 0.1886, 0.2783, 0.5713], ["Ge", 0.4344, 0.1524, 0.2925], ["O", 0.8927, 0.2012, 0.8562], ["O", 0.3643, 0.2765, 0.2514], ["O", 0.2886, 0.3022, 0.8467], ["O", 0.4876, 0.7223, 0.7938], ["O", 0.4155, 0.8225, 0.2384], ["O", 0.3763, 0.6209, 0.457], ["Ge", 0.5888, 0.0237, 0.1077], ["O", 0.889, 0.9691, 0.2527], ["Si", 0.7243, 0.8, 0.5715], ["Ge", 0.6733, 0.475, 0.0343], ["Ge", 0.5908, 0.0557, 0.8532], ["O", 0.2972, 0.1702, 0.0546], ["O", 0.9137, 0.4599, 0.6276], ["O", 0.6031, 0.549, 0.9274], ["O", 0.991, 0.9949, 0.0359], ["O", 0.0396, 0.5474, 0.0149], ["Ge", 0.1454, 0.5249, 0.1167], ["O", 0.0376, 0.8383, 0.6825], ["Si", 0.983, 0.4926, 0.7419], ["Si", 0.0322, 0.2442, 0.8184], ["O", 0.7944, 0.7468, 0.2862], ["O", 0.0554, 0.1285, 0.4775], ["O", 0.5316, 0.4694, 0.3743], ["O", 0.5955, 0.8049, 0.619], ["Si", 0.6428, 0.4537, 0.2925], ["O", 0.7515, 0.9081, 0.4872], ["Si", 0.2826, 0.7209, 0.4792], ["O", 0.6915, 0.4419, 0.6856], ["Si", 0.9483, 0.8677, 0.9989], ["O", 0.8975, 0.525, 0.8467], ["Si", 0.5605, 0.3988, 0.6695], ["Si", 0.1343, 0.1505, 0.592], ["O", 0.2011, 0.7428, 0.8448], ["O", 0.4574, 0.1055, 0.8259], ["O", 0.0557, 0.169, 0.7071], ["O", 0.0462, 0.7781, 0.032], ["Si", 0.0388, 0.1991, 0.3587], ["Si", 0.4121, 0.9078, 0.3473], ["O", 0.6608, 0.9255, 0.1924], ["O", 0.2091, 0.3929, 0.102], ["O", 0.8444, 0.163, 0.1098], ["O", 0.3279, 0.4026, 0.4467], ["O", 0.9347, 0.3596, 0.006], ["Ge", 0.3446, 0.0477, 0.7139], ["O", 0.8412, 0.2296, 0.6459], ["O", 0.3522, 0.0293, 0.311], ["O", 0.5109, 0.3716, 0.7931], ["O", 0.603, 0.4863, 0.1635], ["O", 0.7, 0.3304, 0.9887], ["O", 0.8085, 0.538, 0.0512], ["O", 0.4081, 0.9118, 0.6954], ["O", 0.7425, 0.6857, 0.4976], ["O", 0.0586, 0.1276, 0.24], ["O", 0.0442, 0.3767, 0.7883], ["O", 0.3679, 0.5393, 0.8823], ["Ge", 0.7949, 0.865, 0.2021], ["Si", 0.1961, 0.3652, 0.4649], ["Ge", 0.6541, 0.0124, 0.4507], ["O", 0.1224, 0.4817, 0.4828], ["O", 0.4818, 0.4835, 0.5946], ["O", 0.2181, 0.0459, 0.6164], ["O", 0.7602, 0.3477, 0.474], ["O", 0.5948, 0.0649, 0.5759], ["O", 0.1712, 0.7004, 0.3979], ["Ge", 0.1845, 0.7493, 0.9919], ["Si", 0.8071, 0.6485, 0.3813], ["Ge", 0.399, 0.393, 0.8849], ["Si", 0.4303, 0.4943, 0.4661], ["O", 0.5774, 0.2828, 0.5998], ["O", 0.4949, 0.1913, 0.4207], ["O", 0.1357, 0.2984, 0.3582], ["O", 0.469, 0.7089, 0.0381], ["O", 0.8163, 0.8037, 0.6743], ["O", 0.9393, 0.6266, 0.4128], ["O", 0.6956, 0.1344, 0.7813], ["O", 0.3413, 0.8414, 0.4445], ["O", 0.6576, 0.0781, 0.9879], ["O", 0.5433, 0.1355, 0.1924], ["Ge", 0.8287, 0.2574, 0.9985], ["Ge", 0.4809, 0.634, 0.9111], ["Ge", 0.951, 0.0676, 0.159], ["Si", 0.51, 0.1732, 0.5565], ["O", 0.2415, 0.7243, 0.6111], ["O", 0.3942, 0.1573, 0.6223], ["O", 0.9184, 0.863, 0.8666], ["O", 0.9089, 0.2468, 0.3465], ["O", 0.7444, 0.5371, 0.3327], ["O", 0.235, 0.637, 0.0782], ["O", 0.8811, 0.0145, 0.7114], ["Ge", 0.7983, 0.3692, 0.6128], ["Ge", 0.3281, 0.3049, 0.1119], ["O", 0.5406, 0.9414, 0.3853], ["O", 0.079, 0.5318, 0.2476], ["Ge", 0.1346, 0.7279, 0.7127], ["O", 0.8338, 0.8288, 0.0643], ["Si", 0.5211, 0.8408, 0.731], ["Si", 0.9186, 0.4956, 0.9802], ["O", 0.2495, 0.0528, 0.833], ["O", 0.0678, 0.5949, 0.7131], ["O", 0.2704, 0.8596, 0.0396], ["O", 0.6057, 0.9128, 0.8144]]}, "structure_after_r2scan": {"lattice_angstrom": [[11.705, 0.178, -0.022], [0.178, 11.391, -0.017], [-0.022, -0.017, 11.941]], "sites_fractional": [["Si", 0.7762, 0.2614, 0.3864], ["Ge", 0.3986, 0.8315, 0.0966], ["Ge", 0.2487, 0.1616, 0.9107], ["Ge", 0.0886, 0.5948, 0.3834], ["Si", 0.8193, 0.1449, 0.7416], ["O", 0.0998, 0.1915, 0.9254], ["O", 0.7311, 0.131, 0.4125], ["O", 0.4303, 0.3609, 0.0142], ["Si", 0.911, 0.8878, 0.7417], ["O", 0.4586, 0.9579, 0.0452], ["O", 0.6886, 0.3228, 0.2965], ["O", 0.1811, 0.2807, 0.5722], ["Ge", 0.4403, 0.1543, 0.2863], ["O", 0.8929, 0.2002, 0.8564], ["O", 0.3688, 0.2806, 0.2384], ["O", 0.2819, 0.2948, 0.8414], ["O", 0.4985, 0.7176, 0.788], ["O", 0.4234, 0.8125, 0.2393], ["O", 0.3562, 0.6233, 0.452], ["Ge", 0.5819, 0.0194, 0.0985], ["O", 0.8714, 0.974, 0.2486], ["Si", 0.7408, 0.7897, 0.5748], ["Ge", 0.6596, 0.468, 0.0371], ["Ge", 0.5914, 0.0574, 0.8468], ["O", 0.3013, 0.1599, 0.0472], ["O", 0.9058, 0.4906, 0.6568], ["O", 0.5907, 0.5378, 0.927], ["O", 0.0072, 0.9739, 0.0518], ["O", 0.0061, 0.5549, 0.0921], ["Ge", 0.1478, 0.5216, 0.1248], ["O", 0.0427, 0.8495, 0.7141], ["Si", 0.989, 0.508, 0.7641], ["Si", 0.0326, 0.2403, 0.8181], ["O", 0.7829, 0.7587, 0.2984], ["O", 0.0537, 0.1247, 0.4796], ["O", 0.5203, 0.4743, 0.3741], ["O", 0.6096, 0.7909, 0.6169], ["Si", 0.6301, 0.4546, 0.293], ["O", 0.7604, 0.904, 0.4959], ["Si", 0.2747, 0.7364, 0.4829], ["O", 0.6798, 0.4559, 0.6809], ["Si", 0.9496, 0.8606, 0.9931], ["O", 0.9227, 0.5515, 0.8776], ["Si", 0.5543, 0.4015, 0.6615], ["Si", 0.133, 0.1487, 0.5915], ["O", 0.2382, 0.7548, 0.8407], ["O", 0.4539, 0.1045, 0.8244], ["O", 0.0563, 0.1659, 0.7063], ["O", 0.0465, 0.7619, 0.9684], ["Si", 0.0377, 0.1941, 0.3607], ["Si", 0.4209, 0.9051, 0.3439], ["O", 0.6541, 0.9014, 0.1606], ["O", 0.1951, 0.3791, 0.0951], ["O", 0.8516, 0.156, 0.1008], ["O", 0.3234, 0.3963, 0.4464], ["O", 0.9343, 0.3642, 0.0086], ["Ge", 0.3492, 0.0477, 0.709], ["O", 0.841, 0.2485, 0.6555], ["O", 0.3601, 0.0282, 0.2993], ["O", 0.5061, 0.3601, 0.78], ["O", 0.5879, 0.4743, 0.1639], ["O", 0.6988, 0.3232, 0.9889], ["O", 0.7881, 0.5404, 0.0565], ["O", 0.4199, 0.9108, 0.6842], ["O", 0.7725, 0.6737, 0.5012], ["O", 0.061, 0.1157, 0.2469], ["O", 0.0405, 0.3778, 0.7952], ["O", 0.3631, 0.5371, 0.8604], ["Ge", 0.7925, 0.859, 0.1945], ["Si", 0.1908, 0.3661, 0.4655], ["Ge", 0.6578, 0.008, 0.4576], ["O", 0.1182, 0.489, 0.4858], ["O", 0.4692, 0.4888, 0.5916], ["O", 0.2249, 0.044, 0.6114], ["O", 0.785, 0.3677, 0.4783], ["O", 0.5863, 0.0587, 0.5761], ["O", 0.1509, 0.7271, 0.4187], ["Ge", 0.1929, 0.7454, 0.9792], ["Si", 0.8085, 0.6441, 0.3725], ["Ge", 0.3944, 0.3861, 0.8716], ["Si", 0.4183, 0.4957, 0.4644], ["O", 0.5804, 0.2879, 0.5837], ["O", 0.4869, 0.1884, 0.4188], ["O", 0.1307, 0.2976, 0.3607], ["O", 0.4523, 0.7073, 0.0271], ["O", 0.8287, 0.7967, 0.6797], ["O", 0.9424, 0.6054, 0.3643], ["O", 0.6904, 0.1458, 0.7798], ["O", 0.3442, 0.8497, 0.4417], ["O", 0.6502, 0.0745, 0.9822], ["O", 0.5559, 0.1309, 0.1954], ["Ge", 0.834, 0.2573, 0.996], ["Ge", 0.4717, 0.6314, 0.9018], ["Ge", 0.9549, 0.0599, 0.1623], ["Si", 0.5063, 0.1758, 0.5524], ["O", 0.2452, 0.7406, 0.6151], ["O", 0.395, 0.1689, 0.6263], ["O", 0.8892, 0.8931, 0.8754], ["O", 0.907, 0.2429, 0.3429], ["O", 0.7281, 0.5448, 0.3243], ["O", 0.2292, 0.6116, 0.0421], ["O", 0.8746, 0.0213, 0.7018], ["Ge", 0.8011, 0.3931, 0.6193], ["Ge", 0.3255, 0.3006, 0.1008], ["O", 0.5523, 0.9364, 0.3789], ["O", 0.1655, 0.5485, 0.2658], ["Ge", 0.1486, 0.7374, 0.7241], ["O", 0.8569, 0.8032, 0.0743], ["Si", 0.5324, 0.8358, 0.7236], ["Si", 0.9123, 0.5068, 0.0063], ["O", 0.2527, 0.0396, 0.8258], ["O", 0.0851, 0.6001, 0.7321], ["O", 0.2533, 0.8511, 0.0643], ["O", 0.6151, 0.9118, 0.8048]]}, "run_times": ["r²SCAN and HSE06 on the channel's crystal in our DFT code (8 atoms): 26 s on 16 vCPUs (Intel Xeon).", "melt, quench and vibrations of the glass with PET-MAD, 6 runs (114 atoms): 1,034 to 2,218 s each on 4 vCPUs (AMD EPYC, Intel Xeon).", "r²SCAN relaxation of the glass in our DFT code, 6 runs (114 atoms): 96 to 491 s each on 16 vCPUs (AMD EPYC).", "levels of the glass in our DFT code, once with HSE06 and twice with dielectric-dependent PBE0, 6 runs (114 atoms): 272 to 315 s each on 16 vCPUs (AMD EPYC).", "melt and quench of the insulator on the channel with PET-MAD, 10 runs (230 atoms): 519 to 1,600 s each on 16 vCPUs (AMD EPYC, Intel Xeon).", "r²SCAN relaxation of the stack in our DFT code, 10 runs (230 atoms): 78 to 550 s each on 16 vCPUs (AMD EPYC, Intel Xeon)."]}